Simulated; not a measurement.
{"formula": "MgRh2P2", "space_group": "I4/mmm", "property": "electric field gradients and quadrupole couplings", "method": {"name": "r²SCAN", "program": "dft", "known_error": "In our tests on 74 crystals, 83 quadrupole couplings of various elements lay typically 10% from the measured ones, and within 25% four times in five, though small ones can be far off."}, "notes": ["The gradients are for atoms at rest. Vzz is the tensor's principal value of largest size. A coupling is the size of eQVzz/h, for the isotope's tabulated quadrupole moment Q (Stone, IAEA, INDC(NDS)-0833, 2021)."], "caution": "Some of these results are doubtful; see the notes after them.", "structure": {"cell": {"a": 4.006, "c": 9.21}, "sites": [["Mg", "2a", 0, 0, 0], ["Rh", "4d", 0, 0.5, 0.25], ["P", "4e", 0, 0, 0.3842]], "relaxed_in": "r²SCAN", "starting_structure": "a calculated one from the Alexandria database"}, "values": {"sites": {"Mg": {"Vzz_1e21_V_per_m2": -0.27, "asymmetry": 0.0, "Vzz_axis": "along c", "isotope": "25Mg", "quadrupole_coupling_size_MHz": 1.31, "highest_NQR_line_MHz": 0.392}, "Rh": {"Vzz_1e21_V_per_m2": -1.33, "asymmetry": 0.0}, "P": {"Vzz_1e21_V_per_m2": 0.6, "asymmetry": 0.0}}}, "ground_state": {"method": "r²SCAN", "program": "dft", "energy_above_hull_meV_per_atom": 76, "magnetic_order": "none"}, "notes_on_the_results": {"notes": ["At Rh and P, a coarser mesh of k-points may change the gradient by up to a quarter, or by 0.04 × 10²¹ V/m² where it is small."]}, "run_times": {"this_property": ["r²SCAN single point with electric field gradients, 2 runs (5 atoms): 15 s (3,087 k-points) and 23 s (5,400 k-points) on 4 vCPUs (AMD EPYC)."]}}